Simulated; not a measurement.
{"material": "amorphous Zr₆₄Hf₃₆ oxide", "nominal_atomic_percent": {"Hf": 12.0, "O": 66.67, "Zr": 21.33}, "how_its_cells_were_made": "The learned potential PET-MAD-S 1.6 cooled 6 melts of about 100 atoms (starting temperature 4000 to 4500 K) at 88 to 98 K/ps, with its pressure corrected to DFT's, to 45% of their starting temperature, and then to 300 K in a few ps. VASP, in r²SCAN+rVV10 without spin, then relaxed each glass's atoms and volume at 0 K. Springs kept the hot anions from pairing. So fast a quench leaves more disorder than a real glass has, and the composition may really crystallise or unmix.", "cell": "Number 5 of 6. One cell's values scatter about the glass's.", "atoms_in_the_cell": {"Hf": 12, "O": 66, "Zr": 21}, "structure": {"method": "A learned potential's quench, last relaxed in r²SCAN+rVV10 by our DFT code.", "cubic_cell_side_angstrom": 10.67, "positions_angstrom": {"Hf": [[1.62, 1.14, 10.29], [1.16, 6.3, 1.94], [4.49, 7.19, 8.11], [6.9, 4.5, 8.97], [1.89, 0.27, 2.89], [10.63, 7.42, 4.71], [0.69, 2.8, 6.87], [3.44, 3.39, 1.65], [8.47, 6.04, 0.73], [6.24, 8.16, 5.06], [3.39, 2.07, 5.69], [3.3, 7.76, 4.03]], "O": [[8.52, 9.59, 8.85], [0.02, 7.71, 8.59], [3.45, 9.57, 2.36], [7.95, 5.89, 7.83], [2.61, 3.44, 7.32], [6.05, 10.24, 1.22], [9.7, 7.59, 1.64], [1.64, 7.61, 6.0], [5.77, 10.5, 9.35], [7.96, 1.68, 9.45], [3.56, 1.24, 3.83], [0.18, 2.13, 8.71], [3.26, 6.87, 1.94], [7.57, 8.9, 6.34], [5.11, 5.23, 8.16], [0.26, 4.58, 8.06], [1.32, 7.69, 0.33], [9.89, 6.38, 6.3], [1.63, 10.0, 4.72], [4.56, 9.33, 4.63], [2.76, 6.1, 8.6], [10.46, 0.78, 6.48], [8.62, 4.38, 10.11], [2.37, 0.83, 7.01], [6.96, 6.24, 5.29], [7.94, 0.85, 6.57], [0.81, 10.32, 1.22], [10.12, 8.96, 6.33], [7.23, 5.12, 2.08], [6.97, 7.7, 1.39], [4.17, 4.74, 0.38], [6.89, 9.63, 3.78], [7.51, 3.49, 7.25], [8.89, 8.19, 4.2], [10.6, 2.15, 0.44], [6.35, 7.93, 8.39], [10.58, 5.71, 3.62], [1.65, 2.86, 5.04], [7.15, 3.82, 4.72], [8.57, 7.54, 9.98], [2.89, 10.15, 10.04], [3.26, 8.99, 7.7], [6.55, 5.87, 10.44], [4.97, 1.1, 6.72], [10.5, 5.34, 0.73], [3.18, 5.84, 4.58], [1.36, 7.85, 3.28], [1.82, 4.34, 2.44], [9.98, 3.67, 5.63], [9.28, 10.59, 3.4], [0.53, 1.69, 3.09], [5.23, 2.2, 1.63], [2.01, 3.58, 10.36], [0.33, 10.38, 9.22], [4.9, 4.41, 2.9], [3.37, 1.77, 9.29], [8.84, 10.04, 0.76], [4.71, 7.18, 6.11], [9.1, 3.08, 2.93], [4.79, 3.46, 5.68], [2.6, 1.55, 1.37], [7.68, 1.86, 1.38], [5.28, 7.06, 3.46], [4.69, 7.82, 10.37], [6.39, 1.5, 4.04], [5.58, 3.03, 9.51]], "Zr": [[6.92, 3.19, 2.76], [1.38, 9.77, 6.64], [10.61, 3.85, 10.0], [3.08, 8.62, 0.61], [6.7, 8.75, 10.18], [9.24, 0.73, 8.35], [9.55, 1.25, 1.86], [3.63, 3.9, 9.04], [6.3, 1.4, 10.63], [8.29, 8.94, 2.39], [8.35, 4.94, 6.05], [5.05, 5.29, 4.82], [1.07, 6.4, 7.61], [0.23, 3.61, 3.73], [4.05, 0.11, 8.31], [5.34, 6.1, 1.47], [6.55, 2.19, 5.97], [8.87, 10.22, 5.33], [10.31, 8.85, 10.44], [5.24, 0.04, 3.07], [8.62, 7.8, 7.76]]}}, "density": {"method": "The volume that VASP's r²SCAN+rVV10 gave after the learned potential's quench.", "known_error": "It was 4% from the measured density (root mean square) in 45 oxide glasses and dense films.", "g_per_cm3": 6.99}, "thermal_conductivity": {"method": "Calculated by the harmonic theory of Allen and Feldman, in r²SCAN+rVV10 without spin, by our plane-wave PAW DFT code. That relaxed the cell's atoms again at its volume, to 0.003 eV/Å, and found its force constants by perturbation theory, at 500 eV and Γ. They were interpolated to 4×4×4 wavevectors, with the long-ranged forces of the Born charges. A mode's diffusivity sums its couplings to the others by the heat flux, and we gave that sum's delta function a Gaussian's standard deviation of 1.1 meV, which is four spacings of the lower half of the modes. The modes have Bose–Einstein statistics, and the structure is frozen at every temperature. Anharmonicity, the long free paths of sound waves, any electrons' heat and a film's interfaces are left out.", "known_error": "It usually reads low, and it failed its check on films. For about 55 bulk oxide glasses at room temperature, it gave a median 0.8 of the measured value, and 0.65 to 1.1 for eight in ten. About a quarter of those were measured as diffusivities, which we multiplied by our own heat capacities. For 19 oxide and nitride films the median was 0.8 too, but that range was 0.5 to 1.6, and it predicted the changes between one laboratory's films no better than assuming none. In–Zn and In–Ga–Zn oxides read 0.45 to 0.75, and no oxide of Hf or Zr could be checked. Other temperatures are nearly unchecked, and the cold values can be much lower still, as Si₃N₄'s was at 100 K.", "cautions": ["Some of these results are doubtful; see the notes after them."], "at_300_k_w_per_m_k": 0.988, "along_x_y_and_z_at_300_k_w_per_m_k": [0.98, 1.04, 0.948], "by_temperature_w_per_m_k": {"100 K": 0.463, "150 K": 0.665, "200 K": 0.812, "250 K": 0.915, "300 K": 0.988, "400 K": 1.08, "500 K": 1.13, "600 K": 1.16}, "notes_on_the_results": {"cautions": ["In this cell, some interpolated modes away from Γ are imaginary, and are left out."]}}, "dielectric_response": {"method": "Perturbation theory in r²SCAN+rVV10 by our DFT code, on a shifted 2×2×2 mesh, with the ions' part from the harmonic modes at Γ. One soft mode can dominate that part in a cell.", "known_error": "These weren't themselves checked against measurements. In 356 oxide cells both constants were a median 2% above those of a method in VASP, whose static constant erred by about 25% against measured oxides. That one was 1.6 to 1.8 times too high for five of nine films with much La or Zr, and only 0.4 to 0.6 of the four highest measured constants, those of Nb₂O₅, SrTa₂O₆, LaLuO₃ and a bismuth borate.", "electronic_dielectric_constant": 4.66, "static_dielectric_constant": 25.9, "mean_born_charges_e": {"Hf": 5.09, "O": -2.58, "Zr": 5.19}}, "run_times": ["r²SCAN+rVV10 relaxation, perturbation theory with a field and Allen–Feldman sums in our DFT code (99 atoms): 595 s on 16 vCPUs (AMD EPYC)."]}